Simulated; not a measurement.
{"formula": "Mg2Cu", "space_group": "Fddd", "property": "relaxed structure and ground state", "method": {"name": "BLYP", "program": "dft", "in_general": "The crystal is relaxed with density functional theory in a plane-wave PAW code, using BLYP, a GGA functional, with spin. DFT starts from a learned potential's guess (PET-MAD or PET-OMat) where that lies near the starting structure, and from the starting structure too where the guess goes far. A few collinear magnetic orders are tried wherever a moment survives, and the relaxation keeps the starting symmetry unless such an order lowers it. All this is at 0 K, for perfectly ordered crystals, without zero-point energy, spin–orbit coupling, a Hubbard U or long-range dispersion forces."}, "values": {"volume_Å3_per_atom": 18.69, "density_g_per_cm3": 3.32, "formation_energy_eV_per_atom": -0.187, "band_gap_eV": 0.0, "magnetic_order": "none"}, "structure": {"origin_choice": 2, "cell": {"a": 5.315, "b": 9.182, "c": 18.381}, "sites": [["Mg", "16f", 0.125, 0.2898, 0.125], ["Mg", "16g", 0.125, 0.125, 0.54], ["Cu", "16g", 0.125, 0.125, 0.2519]], "relaxed_in": "BLYP", "starting_structure": "a measured one from the Crystallography Open Database", "before_relaxation": {"space_group": "Fddd", "origin_choice": 2, "cell": {"a": 5.284, "b": 9.07, "c": 18.25}, "sites": [["Mg", "16f", 0.125, 0.286, 0.125], ["Mg", "16g", 0.125, 0.125, 0.536], ["Cu", "16g", 0.125, 0.125, 0.253]]}}, "measured": ["Measured at an unlisted temperature: a = 5.284 Å, b = 9.070 Å and c = 18.250 Å (Zeitschrift für Metallkunde 42, 321, 1951; COD 1525235). The relaxed volume is 2.6% larger. In the measured cell, the relaxed fractional coordinates put every atom within 0.08 Å of its measured place."], "notes_on_the_results": {"notes": ["Relaxed Mg₂Cu: space group Fddd, 12 atoms in the primitive cell, 18.69 Å³ per atom, 3.32 g/cm³", "Neighbours: Mg1 has 4 Cu (2 at 2.74 and 2 at 2.78 Å) and 11 Mg at 3.03 to 3.45 Å. Mg2 has 4 Cu (2 at 2.74 and 2 at 2.77 Å) and 11 Mg at 3.03 to 3.45 Å. Cu has 2 Cu at 2.65 Å and 8 Mg (4 at 2.74, 2 at 2.77 and 2 at 2.78 Å).", "Formation energy: −0.187 eV per atom, from hcp Mg (space group P6_3/mmc) and fcc Cu (space group Fm-3m).", "Magnetism: no moments. No lower state came from starting with parallel spins.", "Band gap (BLYP): none, so it is a metal. The density of states at the Fermi level, averaged over about 0.1 eV, is 0.31 per eV per atom."]}, "run_times": {"this_calculation": ["BLYP single point, 5 runs (12 atoms): from 9 s (48 k-points, spin-polarised) to 23 s (160 k-points, spin-polarised, light settings) on 4 vCPUs, summing to 76 s.", "BLYP relaxation, 2 runs (12 atoms, 5 steps): 13 s (192 k-points) and 18 s (384 k-points) on 16 vCPUs (Intel Xeon).", "BLYP single point with band energies (12 atoms, 240 k-points, bands at 200 k-points): 8 s on 16 vCPUs (AMD EPYC).", "Together these used 15 vCPU-minutes."]}}